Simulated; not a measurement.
{"material": "amorphous Ta₄₂Hf₃₇Si₂₁ oxide", "family": "amorphous high-κ oxides", "design": {"base": "Ta", "second": "Hf", "second_percent": 37, "third": "Si", "third_percent": 21, "fourth": null, "fourth_percent": 0, "nitrogen": 0}, "nominal_atomic_percent": {"Hf": 11.53, "O": 68.85, "Si": 6.54, "Ta": 13.08}, "method": "The learned potential PET-MAD-S 1.6 cooled 6 melts of about 100 atoms (starting temperature 4300 to 4500 K) at 95 to 99 K/ps, with its pressure corrected to DFT's, to 45% of their starting temperature, and then to 300 K in a few ps. r²SCAN+rVV10 then relaxed each glass's atoms and volume at 0 K. Springs kept the hot anions from pairing. So fast a quench leaves more disorder than a real glass has, and the composition may really crystallise or unmix. VASP then calculated the cells in r²SCAN+rVV10 at one k-point, without spin. A cell counts as relaxed if no force is over 0.15 eV/Å. A learned potential proposes how the ions follow a strain or a field, and directions in which it slides are pinned. That can leave one cell's modulus a fifth too high. The moduli are Voigt's averages, an upper bound. Neighbours are counted within 1.32 times the cation's usual distance to its three nearest anions, and their means are over the cations. The mean bond length averages each kind of bond's median. The formation energy is from the elements' crystals and molecules, whose runs had their own cutoff and k-meshes, with no correction. The electrons' responses are plain r²SCAN's. The spectrum is of independent electrons on a finer mesh, with the empty bands raised by HSE06's shift. Tauc's line is fitted where α is 30,000 to 200,000 per cm, and no gap is given where it ends well below the cells' lowest transitions. The index is at 633 nm, from ε∞ in a finite field, with that spectrum's dispersion.", "check_against_measurements": {"summary": "Against measurements on dense films and bulk glasses of oxides and oxynitrides, this method's mean error, and its root-mean-square error in a change, were: density 1% low and 5% (45 cases); Young's modulus 18% low and 21% (29 cases); index 1% high and 3% (34 cases); dielectric constant κ 3% low and 37% (76 cases); Tauc gap 13% low and 23% (31 cases, and 1 with no value). Over amorphous materials of all sorts, they were 1% high and 2% for 50 bond lengths, and 1% high and 13% for 53 coordination numbers. No formation energy or thermal conductivity was compared.", "properties": {"density": {"bar": "met", "least_change_taken_as_resolved": "12%"}, "Young's modulus": {"bar": "missed, with an error in a change of 21% (23% among films), against a bar of 11% and 64% for predicting no change", "least_change_taken_as_resolved": "26%"}, "refractive index": {"bar": "missed, with an error in a change of 4.1% among films, against a bar of 3.5% and 19% for predicting no change", "least_change_taken_as_resolved": "7%"}, "dielectric constant κ": {"bar": "missed, with an error in a change of 37% (45% among films), against a bar of 15% and 90% for predicting no change", "least_change_taken_as_resolved": "57%"}, "Tauc gap": {"bar": "missed, with an error in a change of 23%, against a bar of 9% and 39% for predicting no change", "least_change_taken_as_resolved": "26%"}, "mean bond length": {"bar": "missed, with an error in a change of 2.7% among films, against a bar of 2% and 22% for predicting no change", "least_change_taken_as_resolved": "4%"}, "mean coordination number": {"bar": "missed, with an error in a change of 13% (15% among films), against a bar of 10% and 69% for predicting no change", "least_change_taken_as_resolved": "17%"}}}, "density_g_per_cm3": {"mean": 6.968, "standard_error": 0.129, "cells": 6}, "youngs_modulus_gpa": {"mean": 92.908, "standard_error": 3.529, "cells": 6}, "refractive_index": {"mean": 1.949, "standard_error": 0.013, "cells": 4}, "static_dielectric_constant": {"mean": 12.713, "standard_error": 0.557, "cells": 4}, "tauc_gap_ev": {"mean": 4.888, "standard_error": 0.123, "cells": 4}, "mean_coordination": {"mean": 5.419, "standard_error": 0.063, "cells": 6}, "mean_bond_length_angstrom": {"mean": 1.958, "standard_error": 0.006, "cells": 6}, "formation_energy_ev_per_atom": {"mean": -3.23, "standard_error": 0.005, "cells": 6}, "reuss_lower_bound_on_youngs_modulus_gpa": 81.726, "neighbours": {"Hf": {"O": {"number": 6.159, "median_distance_angstrom": 2.09}}, "O": {"Hf": {"number": 1.034, "median_distance_angstrom": 2.09}, "Si": {"number": 0.38, "median_distance_angstrom": 1.627}, "Ta": {"number": 1.039, "median_distance_angstrom": 1.947}}, "Si": {"O": {"number": 4.0, "median_distance_angstrom": 1.627}}, "Ta": {"O": {"number": 5.474, "median_distance_angstrom": 1.947}}}, "spectrum": {"note": "Near and below the gap it includes the defect states that so fast a quench leaves.", "photon_energy_ev": [3.9, 4.4, 4.9, 5.4, 5.9, 6.4, 6.9, 7.4, 7.9], "epsilon_2": [0.0, 0.0, 0.032, 0.327, 1.199, 2.469, 3.527, 3.964, 4.067]}, "notes_on_the_results": {"remarks": ["HSE06's highest filled and lowest empty levels at Γ, which may be a defect's, lie 4.64, 4.88, 4.89, 4.83 eV apart in the cells. It puts the six levels on each side of the gap 1.09 eV further apart, on average, than r²SCAN does.", "Tauc's line is fitted to the cells' mean r²SCAN spectrum of independent electrons, raised by that much, where α is 30,000 to 200,000 cm⁻¹. α first reaches 10,000 cm⁻¹ at 5.10 eV and 100,000 cm⁻¹ at 5.75 eV.", "The cells' own indices are 1.959, 1.979, 1.939, 1.919, and those cells' mean density is 6.968 g/cm³."]}, "run_times": ["melt and quench on the learned potential PET-MAD-S 1.6 (with VASP's single points, to correct its pressure), 6 runs (96 to 103 atoms): 7,653 to 12,889 s each on 4 vCPUs (AMD EPYC).", "r²SCAN+rVV10 relaxation in VASP, 6 runs (96 to 103 atoms): 261 to 675 s each on 16 vCPUs (AMD EPYC, Intel Xeon).", "r²SCAN response to a field in VASP, 4 runs (96 to 103 atoms): 1,162 to 1,988 s each on 16 vCPUs (AMD EPYC, Intel Xeon).", "r²SCAN+rVV10 force constants in VASP, 4 runs (96 to 103 atoms): 448 to 1,617 s each on 16 vCPUs (AMD EPYC, Intel Xeon).", "r²SCAN+rVV10 elastic constants in VASP, 6 runs (96 to 103 atoms): 800 to 1,306 s each on 16 vCPUs (AMD EPYC, Intel Xeon).", "HSE06 levels in VASP, 4 runs (96 to 103 atoms): 211 to 285 s each on 16 vCPUs (AMD EPYC, Intel Xeon).", "r²SCAN optical spectrum in VASP, 4 runs (96 to 103 atoms): 433 to 867 s each on 16 vCPUs (AMD EPYC, Intel Xeon).", "r²SCAN response to a field in VASP (again, by damped steps, as the Born charges had missed their sum rule) (96 atoms): 1,661 s on 16 vCPUs (Intel Xeon)."]}